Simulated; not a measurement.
{"property": "how strain changes a point defect's energies", "host": "C11b MoSi2", "formula": "MoSi2", "defect": "Cu on a site of Mo", "symbol": "Cu_Mo", "method": "Plane-wave PAW DFT, in a supercell of 108 sites with 6×6×4 k-points, Methfessel–Paxton smearing of 0.2 eV and the defect's own symmetry, at 0 K and without vibrations, dispersion or spin–orbit coupling. It started on that site and was rattled and relaxed, and no other site was searched. PBEsol relaxed the atoms to 0.005 eV/Å without strain, and to 0.01 at each strain of the series. r²SCAN and RPBE each moved the atoms again, without strain. Each method has its own lattice and elastic constants, and its cutoff's middle is 390 eV in PBEsol, 450 eV in r²SCAN and 390 eV in RPBE. Each relaxed cell was searched for lower electronic states of that symmetry. A strained one starts from the unstrained structure and magnetic order, so another form may come lower under strain. Dipoles come from the stress less the perfect supercell's, averaged over the defect's own symmetry.", "known_error": "On about 4×4×4 k-points the main method (PBEsol, or RPBE in Fe, Co and Ni) missed 63 measured volumes of solutes and vacancies in elemental metals by just over 25% of their mean size on average, with every clear sign right, which narrowly fails a mark that was set beforehand. It was worst in iron and for both vacancies that were checked, whose contractions came out about twice the measured ones. No compound was checked. The series' departures from straight lines depend on the k-mesh, and are unsure.", "definitions": "Strain and stress are positive in tension. The conventional cell's a lies along x and its b in the plane of x and y, and tensors are listed as xx, yy, zz, yz, xz and xy. The elastic dipole is minus the formation energy's slope in the strain, with the atoms' chemical potentials fixed. The relaxation volume is that energy's slope in the pressure, where 1 Å³ is 6.24 meV/GPa. It's the crystal's change of volume at a fixed number of sites. An atom's listed neighbours are only its nearest, and may leave out bonds that are over about a tenth longer. Under biaxial strain the crystal is a film on the named plane with a free face, and under uniaxial stress a bar along the named direction with free sides, both by linear elasticity.", "notes": ["In this host the slopes under biaxial strain or uniaxial stress may depend on the k-mesh. In three of eight repeats on a finer k-mesh in non-cubic metals, a single defect's slope under biaxial strain or uniaxial stress moved by 12 to 17%, while its volume held."], "host_crystal": {"space_group": "I4/mmm", "a_b_c_Å": {"PBEsol": [3.19, 3.19, 7.82], "r²SCAN": [3.202, 3.202, 7.818], "RPBE": [3.231, 3.231, 7.904]}, "volume_per_atom_Å3": {"PBEsol": 13.27, "r²SCAN": 13.36, "RPBE": 13.75}, "bulk_modulus_GPa": {"PBEsol": 219, "r²SCAN": 218, "RPBE": 198}, "elastic_constants_in_PBEsol_GPa": {"C11": 416, "C12": 121, "C13": 95, "C33": 523, "C44": 206, "C66": 201}}, "structure_in_PBEsol": {"point_group_within_0.04_Å": "4/mmm", "in_words": "One Cu has 10 Si at 2.61 to 2.65 Å, and lies on a site of Mo, which in the perfect crystal has 10 neighbours at a mean 2.60 Å.", "nearest_atoms_Å": ["Cu 0.00 0.00 0.00", "Si 1.61 -1.61 -1.28", "Si 1.61 -1.61 1.28", "Si -1.61 1.61 -1.28", "Si -1.61 1.61 1.28", "Si -1.61 -1.61 -1.28", "Si -1.61 -1.61 1.28", "Si 1.61 1.61 -1.28", "Si 1.61 1.61 1.28", "Si 0.00 0.00 2.65", "Si 0.00 0.00 -2.65"]}, "Bader_charges_and_volumes_in_PBEsol": "Cu -0.09 e and 12.0 Å³; the perfect host's Mo +0.04 e and 14.7 Å³; the perfect host's Si -0.02 e and 12.6 Å³", "elastic_dipole_eV": {"PBEsol": [1.9, 1.9, -2.7, 0.0, 0.0, 0.0], "r²SCAN": [1.7, 1.7, -3.0, 0.0, 0.0, 0.0], "RPBE": [2.5, 2.5, -1.9, 0.0, 0.0, 0.0]}, "relaxation_volume_Å3": {"PBEsol": 0.4, "r²SCAN": 0.3, "RPBE": 1.0}, "slopes_of_the_formation_energy": {"meV_per_%_of_biaxial_strain": {"(0 0 1)": {"PBEsol": -48, "r²SCAN": -45, "RPBE": -57}}, "meV_per_%_of_strain_under_uniaxial_stress": {"[1 0 0]": {"PBEsol": -18, "r²SCAN": -17, "RPBE": -22}}}, "agreement_of_the_methods": "Each of the defect's volumes and slopes has 3 methods. Of the 3 that aren't close to zero, they agree on every sign, and their range is a median 22% of the largest size.", "series_in_PBEsol": {"hydrostatic_pressure": {"volume_change_%": [-1.5, 0.0, 1.5], "pressure_GPa": [3.39, 0.0, -3.16], "defect": {"change_in_formation_energy_meV": [5, 0, -12], "mean_distance_from_Cu_to_its_10_nearest_Si_Å": [2.603, 2.618, 2.634]}}, "biaxial_strain_on_(0 0 1)": {"strain_%": [-2.0, -1.0, 0.0, 1.0, 2.0], "stress_GPa": [-10.84, -5.22, 0.0, 4.82, 9.27], "volume_change_per_unit_strain": 1.64, "defect": {"change_in_formation_energy_meV": [46, 36, 0, -60, -146], "mean_distance_from_Cu_to_its_10_nearest_Si_Å": [2.59, 2.604, 2.618, 2.633, 2.648]}}, "uniaxial_stress_along_[1 0 0]": {"strain_%": [-1.0, 0.0, 1.0], "stress_GPa": [-3.78, 0.0, 3.65], "volume_change_per_unit_strain": 0.61, "defect": {"change_in_formation_energy_meV": [8, 0, -28], "mean_distance_from_Cu_to_its_10_nearest_Si_Å": [2.613, 2.618, 2.624]}}}, "run_times": ["PBEsol relaxation, in the DFT code (108 atoms): 26 s on 32 vCPUs (AMD EPYC).", "PBEsol relaxation and search for lower states of the perfect supercell, in the DFT code (108 atoms): 67 s on 32 vCPUs (AMD EPYC).", "PBEsol relaxation and search for lower states, in the DFT code (108 atoms): 137 s on 32 vCPUs (AMD EPYC).", "PBEsol relaxations and searches for lower states under strain of the perfect supercell, in the DFT code, 3 runs (108 atoms): 133 to 243 s each on 32 vCPUs (AMD EPYC).", "PBEsol relaxations and searches for lower states under strain, in the DFT code, 3 runs (108 atoms): 316 to 558 s each on 32 vCPUs (AMD EPYC).", "r²SCAN relaxation and search for lower states of the perfect supercell, in the DFT code (108 atoms): 162 s on 32 vCPUs (AMD EPYC).", "r²SCAN relaxation and search for lower states, in the DFT code (108 atoms): 242 s on 32 vCPUs (AMD EPYC).", "RPBE relaxation and search for lower states of the perfect supercell, in the DFT code (108 atoms): 75 s on 32 vCPUs (AMD EPYC).", "RPBE relaxation and search for lower states, in the DFT code (108 atoms): 154 s on 32 vCPUs (AMD EPYC)."]}